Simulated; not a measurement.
{"formula": "C22H42Si2", "space_group": "P-1", "property": "effective masses", "method": {"name": "r²SCAN+rVV10 without spin–orbit coupling or phonons, as the bare bands' conductivity masses, averaged over each edge's carriers at 300 K", "program": "The DFT code and BoltzTraP2 26.3.1", "known_error": "We have no test on crystals of molecules or on bands as narrow as its electrons', whose masses depend strongly on the functional, and whose real carriers often hop as small polarons."}, "notes": ["A carrier's mass is the harmonic mean over directions.", "The distance to the next band is the least at one k-point, among the states within 0.1 eV of the edge.", "Values are capped at 50 mₑ. A heavier mass is only rough, and the interpolation's noise can make it far too light.", "Coordinates of k are in the reciprocal axes of the conventional cell.", "The remaining notes are on the crystal's structure and ground state.", "In a crystal of molecules, the gap in r²SCAN+rVV10 was typically 35 to 45% narrower than by G₀W₀ in our tests."], "structure": {"cell": {"a": 6.917, "b": 7.878, "c": 10.346, "alpha": 90.77, "beta": 83.16, "gamma": 80.17}, "sites": [["Si", "2i", 0.2508, 0.2206, 0.2304], ["C", "2i", 0.0149, 0.7299, 0.8038], ["C", "2i", 0.0283, 0.7551, 0.9492], ["C", "2i", 0.1134, 0.5477, 0.7549], ["C", "2i", 0.1269, 0.2049, 0.4999], ["C", "2i", 0.2404, 0.8598, 0.2427], ["C", "2i", 0.2635, 0.2913, 0.4042], ["C", "2i", 0.3617, 0.9895, 0.1801], ["C", "2i", 0.3831, 0.3567, 0.1213], ["C", "2i", 0.4201, 0.0609, 0.8004], ["C", "2i", 0.458, 0.4489, 0.0428], ["C", "2i", 0.4713, 0.2716, 0.4453], ["H", "2i", -0.0245, 0.2237, 0.4753], ["H", "2i", 0.027, 0.4517, 0.7941], ["H", "2i", 0.0485, 0.1185, 0.0122], ["H", "2i", 0.0387, 0.3415, -0.0048], ["H", "2i", 0.0928, 0.8228, 0.75], ["H", "2i", 0.0854, 0.8885, 0.2256], ["H", "2i", 0.1291, 0.5344, 0.6487], ["H", "2i", 0.121, 0.2564, 0.5991], ["H", "2i", 0.1822, 0.7412, 0.9682], ["H", "2i", 0.1789, 0.0659, 0.5015], ["H", "2i", 0.203, 0.4302, 0.4067], ["H", "2i", 0.2611, 0.5145, 0.7853], ["H", "2i", 0.2443, 0.8577, 0.3479], ["H", "2i", 0.3005, 0.7293, 0.2034], ["H", "2i", 0.3532, 0.9844, 0.0747], ["H", "2i", 0.3315, 0.967, 0.8402], ["H", "2i", 0.3573, 0.1863, 0.8482], ["H", "2i", 0.4027, 0.0719, 0.6971], ["H", "2i", 0.4284, 0.6709, 0.6236], ["H", "2i", 0.4671, 0.3336, 0.5413], ["H", "2i", 0.4644, 0.8641, 0.5476]], "relaxed_in": "r²SCAN+rVV10", "starting_structure": "a measured one from the Crystallography Open Database"}, "values": {"electron_mass_mₑ": 6.4, "electron_masses_by_direction_mₑ": {"along a": 2.3, "at 24° from the normal to the ac plane": 37, "at 18° from [011]": "over 50"}, "electron_density_of_states_mass_mₑ": 6.9, "effective_density_of_conduction_states_at_300_K_per_cm3": 4.5e+20, "conduction_bottom_at": "zone-boundary point k = (0.5, 0.5, 0)", "distance_to_the_next_conduction_band_eV": 0.04, "hole_mass_mₑ": 2.7, "hole_masses_by_direction_mₑ": {"at 4° from b": 1.0, "at 6° from a": 7.9, "normal to the ab plane": "over 50"}, "hole_density_of_states_mass_mₑ": 4.5, "effective_density_of_valence_states_at_300_K_per_cm3": 2.4e+20, "valence_top_at": "zone-boundary point k = (0.5, 0.5, 0)", "distance_to_the_next_valence_band_eV": 0.07}, "ground_state": {"method": "r²SCAN+rVV10", "program": "dft", "energy_above_hull_meV_per_atom": 116, "magnetic_order": "none"}, "notes_on_the_results": {"notes": ["Electrons, whose edge lies at the zone-boundary point k = (0.5, 0.5, 0): 2.31 mₑ along a, 37.2 at 24° from the normal to the ac plane and 160 at 18° from [011], with a harmonic mean of 6.42. Their density-of-states mass, with all bands and valleys, is 6.87 mₑ. At the edge's own wavevector, the next band lies 0.16 eV higher. Among the states within 0.1 eV of the edge, that vertical distance falls to about 0.04 eV.", "Holes, whose edge lies at the zone-boundary point k = (0.5, 0.5, 0): 1.02 mₑ at 4° from b, 7.94 at 6° from a and 280 normal to the ab plane, with a harmonic mean of 2.71. Their density-of-states mass, with all bands and valleys, is 4.48 mₑ. At the edge's own wavevector, the next band lies 0.17 eV lower. Among the states within 0.1 eV of the edge, that vertical distance falls to about 0.07 eV.", "The remaining notes are on the crystal's structure and ground state.", "Its volume ends 6% smaller than in the measured structure from which it began. The calculation leaves out thermal and zero-point expansion."]}, "run_times": {"this_property": ["r²SCAN+rVV10 single point with band energies, 5 runs (66 atoms, 18 k-points): from 11 s (bands at 52 k-points) to 83 s (bands at 320 k-points) on 16 vCPUs, summing to 3.6 min.", "BoltzTraP2, band interpolation and Boltzmann transport (66 atoms, 4 bands, 582 irreducible k-points): 4 s on 4 vCPUs (Intel Xeon).", "Together these used 59 vCPU-minutes."]}}